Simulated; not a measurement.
{"formula": "Ga2Se2S", "space_group": "Cc", "property": "effective masses", "method": {"name": "r²SCAN without spin–orbit coupling or phonons, as the bare bands' conductivity masses, averaged over each edge's carriers at 300 K", "program": "The DFT code and BoltzTraP2 26.3.1", "known_error": "In our tests against HSE06 with spin–orbit coupling, r²SCAN's mean masses were 8% off for the electrons of 12 semiconductors and 13% off for the holes of nine, which were mostly too light."}, "notes": ["A carrier's mass is the harmonic mean over directions.", "The distance to the next band is the least at one k-point, among the states within 0.1 eV of the edge.", "The remaining notes are on the crystal's structure and ground state.", "The gap in r²SCAN is typically 20 to 30% too narrow, by our tests."], "values": {"electron_mass_mₑ": 0.23, "electron_masses_by_direction_mₑ": {"normal to the ab plane": 0.19, "along b": 0.26, "along a": 0.28}, "electron_density_of_states_mass_mₑ": 0.23, "effective_density_of_conduction_states_at_300_K_per_cm3": 2.7e+18, "conduction_bottom_at": "Γ", "distance_to_the_next_conduction_band_eV": 0.39, "hole_mass_mₑ": 1.2, "hole_masses_by_direction_mₑ": {"at 8° from c": 0.55, "at 8° from the normal to the bc plane": 1.9, "along b": 6.0}, "hole_density_of_states_mass_mₑ": 1.9, "effective_density_of_valence_states_at_300_K_per_cm3": 6.8e+19, "valence_top_at": "Γ", "distance_to_the_next_valence_band_eV": 0.14}, "structure": {"cell": {"a": 11.625, "b": 6.636, "c": 7.375, "beta": 120.89}, "sites": [["Ga", "4a", 0, 0.0615, 0], ["Ga", "4a", 0.1574, 0.3972, 0.4925], ["Se", "4a", 0.0217, 0.4161, 0.1071], ["Se", "4a", 0.3595, 0.3997, 0.1147], ["S", "4a", 0.1965, 0.0894, 0.6265]], "relaxed_in": "r²SCAN", "starting_structure": "a calculated one from the Open Quantum Materials Database"}, "ground_state": {"method": "r²SCAN", "program": "dft", "energy_above_hull_meV_per_atom": 4, "magnetic_order": "none"}, "run_times": {"this_property": ["r²SCAN single point with band energies (10 atoms, 36 k-points, bands at 72 k-points): 35 s on 4 vCPUs (AMD EPYC).", "r²SCAN single point with band energies, 4 runs (10 atoms, 36 k-points): from 18 s (bands at 320 k-points) to 25 s (bands at 268 k-points) on 16 vCPUs (AMD EPYC), summing to 83 s.", "BoltzTraP2, band interpolation and Boltzmann transport (10 atoms, 5 bands, 569 irreducible k-points): 13 s on 4 vCPUs (AMD EPYC).", "Together these used 25 vCPU-minutes."]}}